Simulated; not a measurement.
{"formula": "CuMn2O6", "space_group": "P-31m", "property": "Bader charges", "method": {"name": "r²SCAN+U (U = 3 eV on Cu and 1.7 eV on Mn), with Bader's analysis of the density", "program": "our DFT code", "known_error": "In our tests on over 100 crystals, our DFT code's and VASP's mean charges of an element differed by 0.01 e in the median, and by about 0.3 e at most, in perchlorates, where our DFT code's match a calculation with all the electrons."}, "notes": ["Sites are numbered by element in the order of the structure's list, and are given only where an element's atoms differ by 0.05 e or more.", "A range is over the atoms of one site, which the magnetic order or its distortion makes unlike.", "A Bader charge is not an oxidation state: in a salt it's usually smaller, and in an alloy it also counts how the atoms share the space.", "Our own script averages the atoms' charges, and gives any maximum of the density on a bond between two like atoms of a non-metal or metalloid to those atoms.", "Electrons between the atoms, as in an electride, count as an atom's unless the density has a maximum there.", "The remaining notes are on the crystal's structure and ground state.", "r²SCAN+U can choose the wrong magnetic order, or give one to a crystal that really has none."], "caution": "The crystal's structure or ground state is in some doubt; see the notes after the results.", "structure": {"cell": {"a": 4.856, "c": 4.164}, "sites": [["Cu", "1a", 0, 0, 0], ["Mn", "2d", "1/3", "2/3", 0.5], ["O", "6k", 0.3539, 0, 0.2552]], "relaxed_in": "r²SCAN+U (U = 3 eV on Cu and 1.7 eV on Mn)", "starting_structure": "a calculated one, made by putting other elements into a structure from the Materials Project or the Crystallography Open Database and relaxing it with the learned potential PET-OMat"}, "values": {"mean_charges_e": {"Cu": 1.44, "Mn": 2.02, "O": -0.91}, "charges_of_unlike_sites_e": {"O": {"from": -0.96, "to": -0.83}}, "mean_basin_volumes_Å3": {"Cu": 8.2, "Mn": 6.4, "O": 10.6}}, "ground_state": {"method": "r²SCAN+U", "program": "our DFT code", "energy_above_hull_meV_per_atom": 151, "magnetic_order": "ferrimagnetic"}, "notes_on_the_results": {"notes": ["The remaining notes are on the crystal's structure and ground state.", "In its magnetic order, a distortion strains the crystal by up to 2.7% and shifts atoms by up to 0.07 Å, which is averaged out in the structure that is given.", "The crystal comes out as a metal with its U, which suits insulators: a U favours moments, and an order of charges or orbitals that would open a gap can be missed."]}, "run_times": {"this_property": ["Our DFT code, r²SCAN+U single point with Bader charges (9 atoms, 1,008 k-points, spin-polarised): 42 s on 16 vCPUs (AMD EPYC)."]}}